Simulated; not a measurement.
{"formula": "CaAg3Au", "space_group": "I4mm", "property": "plasma frequency and Fermi velocity", "method": {"name": "r²SCAN", "program": "The DFT code and BoltzTraP2 26.3.1", "known_error": "In our tests on 28 metals, its plasma frequencies missed the measured ones by 13% in the median and were mostly too high, most of all in the magnets Fe and FeSn, at 1.7 and 2.6 times the measured."}, "notes": ["BoltzTraP2 interpolated the bands from 180 irreducible k-points. The sums over the Fermi surface are at 300 K, without spin–orbit coupling. The plasma frequency is Drude's, unscreened. All electrons are taken to have one mean free path λ, which isn't calculated. Correlations that make electrons heavier are left out."], "structure": {"cell": {"a": 4.036, "c": 13.188}, "sites": [["Ca", "2a", 0, 0, 0], ["Ag", "2a", 0, 0, 0.3835], ["Ag", "4b", 0, 0.5, 0.2372], ["Au", "2a", 0, 0, 0.5872]], "relaxed_in": "r²SCAN", "starting_structure": "a calculated one from the Alexandria database"}, "values": {"plasma_frequency_eV": 5.36, "rms_fermi_velocity_1e5_m_per_s": 7.86, "resistivity_times_mean_free_path_1e-16_ohm_m2": 15.2, "lowest_plasma_frequency_eV": 4.59, "highest_plasma_frequency_eV": 6.64, "resistivity_times_mean_free_path_along_best_axis_1e-16_ohm_m2": 10.0, "resistivity_times_mean_free_path_along_worst_axis_1e-16_ohm_m2": 20.6}, "ground_state": {"method": "r²SCAN", "program": "dft", "energy_above_hull_meV_per_atom": 79, "magnetic_order": "none"}, "notes_on_the_results": {"notes": ["The plasma frequency is 4.59 eV in the ab plane and 6.64 along c, with a root mean square of 5.36. On their own k-mesh, these sums have 0.38 states per eV and atom at the Fermi level.", "The resistivity times λ is 20.6 × 10⁻¹⁶ Ω m² in the ab plane and 10.0 along c, with a harmonic mean of 15.2."]}, "run_times": {"this_property": ["r²SCAN single point with band energies, 3 runs (5 atoms, 400 k-points): from 14 s (bands at 87 k-points) to 57 s (bands at 320 k-points) on 4 vCPUs, summing to 95 s.", "BoltzTraP2, band interpolation and Boltzmann transport, 2 runs (5 atoms, 4 bands): 8 s (87 irreducible k-points) and 8 s (180 irreducible k-points) on 4 vCPUs (Intel Xeon).", "Together these used 7.4 vCPU-minutes."]}}